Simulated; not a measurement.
{"formula": "ScZr3Zn4", "space_group": "P4/mmm", "property": "relaxed structure and formation energy", "method": {"name": "r²SCAN", "program": "dft", "known_error": "On alloys and other crystals with few anions or none in our tests, it missed measured formation enthalpies by 0.05 eV per atom and volumes by 1.5% on average. Its competing phases and elements may have used any of our builds. Put on one zero, their energies agreed within 0.13 meV per atom in nine of ten, but about one magnetic run in fifty ended in another state."}, "notes": ["A learned potential took the relaxation's first steps, and DFT finished it. No distortion of lower symmetry was looked for, except any that an order of spins or orbitals brings, so the crystal may be unstable against one.", "The hull is built from a list of measured and predicted phases of these elements, in the same method. Most of those were relaxed by a learned potential and then loosely by DFT, which in a few left the potential's cell as it was.", "In our tests the cohesive energies of 22 transition metals missed by 0.4 eV per atom on average, and a compound carries its elements' errors in proportion.", "The states at the Fermi level are averaged over about 0.1 eV.", "A label such as Zr1 counts that element's sites, in the structure's order.", "The formation energy is relative to hcp Sc (ferromagnetic in r²SCAN, unlike the real metal; the moments lower that metal by about 40 meV per Sc atom), ω-Zr (lower in r²SCAN than its usual form) and hcp Zn.", "Our list of phases has no other structure of this formula, so none was compared."], "values": {"formation_energy_eV_per_atom": -0.337, "energy_above_hull_meV_per_atom": 6, "cohesive_energy_eV_per_atom": 3.71, "band_gap_eV": 0.0, "states_at_fermi_level_per_eV_per_atom": 0.57, "unenhanced_sommerfeld_coefficient_mJ_per_K2_per_mol_of_atoms": 1.35, "density_g_per_cm3": 6.56, "volume_Å3_per_atom": 18.36, "magnetic_order": "none", "dimensions_of_bonding": 3, "is_polar": false, "nearest_neighbours_Å": {"Sc–Zn": 2.86, "Zr–Zn": 2.88}, "neighbours": {"Sc": "8 Zn at 2.86 Å, 4 Sc at 3.31 Å and 2 Zr at 3.34 Å", "Zr1": "8 Zn at 2.88 Å and 6 Zr (4 at 3.31 and 2 at 3.34 Å)", "Zr2": "8 Zn (4 at 2.88 and 4 at 2.90 Å), 5 Zr (4 at 3.31 and 1 at 3.34 Å) and 1 Sc at 3.34 Å", "Zn1": "4 Sc at 2.86 Å, 4 Zr at 2.90 Å and 6 Zn (1 at 3.28, 4 at 3.31 and 1 at 3.38 Å)", "Zn2": "8 Zr at 2.88 Å and 6 Zn (4 at 3.31, 1 at 3.34 and 1 at 3.38 Å)"}, "lowest_mixture_of_other_formulas": [{"formula": "ZrZn", "space_group": "Pm-3m", "share_of_atoms": 0.75, "formation_energy_eV_per_atom": -0.322, "structure_is_from": "the Materials Project"}, {"formula": "ScZn", "space_group": "Pm-3m", "share_of_atoms": 0.25, "formation_energy_eV_per_atom": -0.407, "structure_is_from": "the Materials Project"}], "energy_above_that_mixture_meV_per_atom": 6}, "structure": {"cell": {"a": 3.313, "c": 13.377}, "sites": [["Sc", "1a", 0, 0, 0], ["Zr", "1b", 0, 0, 0.5], ["Zr", "2g", 0, 0, 0.2501], ["Zn", "2h", 0.5, 0.5, 0.1225], ["Zn", "2h", 0.5, 0.5, 0.3752]], "relaxed_in": "r²SCAN", "before_relaxation": {"source": "a calculated one from the Alexandria database", "space_group": "P4/mmm", "cell": {"a": 3.334, "c": 13.435}, "sites": [["Sc", "1a", 0, 0, 0], ["Zr", "1b", 0, 0, 0.5], ["Zr", "2g", 0, 0, 0.2502], ["Zn", "2h", 0.5, 0.5, 0.1224], ["Zn", "2h", 0.5, 0.5, 0.375]]}}, "notes_on_the_results": {"notes": ["The relaxed crystal is itself among the listed phases, one from Alexandria.", "No lower state came from starting with parallel or opposed spins."]}, "run_times": {"relaxation_and_ground_state": ["The learned potential PET-MAD, first guess at the structure, which DFT may not use (8 atoms): 17 s on 4 vCPUs (AMD EPYC).", "r²SCAN single point, 9 runs: from 10 s (8 atoms, 256 k-points, light settings) to 31 s (16 atoms, 128 k-points, spin-polarised, light settings) on 4 vCPUs (AMD EPYC), summing to 3.0 min.", "r²SCAN single point (16 atoms, 128 k-points, spin-polarised, light settings): 15 s on 16 vCPUs (AMD EPYC).", "r²SCAN relaxation (8 atoms, 256 k-points, 4 steps): 16 s on 4 vCPUs (AMD EPYC).", "r²SCAN single point with band energies (8 atoms, 288 k-points, bands at 169 k-points): 28 s on 4 vCPUs (AMD EPYC).", "Together these used 20 vCPU-minutes."]}}